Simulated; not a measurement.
{"formula": "HfS2I2", "space_group": "C2/m", "property": "Bader charges", "method": {"name": "r²SCAN+rVV10, with Bader's analysis of the density", "program": "our DFT code", "known_error": "In our tests on over 100 crystals, our DFT code's and VASP's mean charges of an element differed by 0.01 e in the median, and by about 0.3 e at most, in perchlorates, where our DFT code's match a calculation with all the electrons."}, "notes": ["A Bader charge is not an oxidation state: in a salt it's usually smaller, and in an alloy it also counts how the atoms share the space.", "Our own script averages the atoms' charges, and gives any maximum of the density on a bond between two like atoms of a non-metal or metalloid to those atoms.", "The values leave out spin–orbit coupling.", "The remaining notes are on the crystal's structure and ground state.", "The gap in r²SCAN+rVV10 is typically 20 to 30% too narrow, by our tests.", "With spin–orbit coupling a gap in r²SCAN+rVV10 is usually too narrow, so it needn't be nearer the real one than the gap without."], "structure": {"cell": {"a": 7.249, "b": 12.256, "c": 7.45, "beta": 110.29}, "sites": [["Hf", "4g", 0, 0.1356, 0], ["S", "4i", 0.1194, 0, 0.2854], ["S", "4i", 0.2884, 0, 0.111], ["I", "8j", 0.2598, 0.2996, 0.2438]], "relaxed_in": "r²SCAN+rVV10", "starting_structure": "a calculated one, made by putting other elements into a structure from the Materials Project or the Crystallography Open Database and relaxing it with the learned potential PET-OMat"}, "values": {"mean_charges_e": {"Hf": 2.07, "S": -0.51, "I": -0.53}, "mean_basin_volumes_Å3": {"Hf": 12.9, "S": 26.5, "I": 42.6}}, "ground_state": {"method": "r²SCAN+rVV10", "program": "our DFT code", "energy_above_hull_meV_per_atom": 37, "magnetic_order": "none"}, "notes_on_the_results": {"notes": ["The basins leave out 3% of the cell, where the density is under 0.001 electrons per bohr³."]}, "run_times": {"this_property": ["Our DFT code, r²SCAN+rVV10 single point with Bader charges (10 atoms, 135 k-points): 22 s on 16 vCPUs (Intel Xeon)."]}}